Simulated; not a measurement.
{"formula": "CuS2Cl6", "space_group": "P-1", "property": "magnetic ground state among collinear orders", "method": {"name": "r²SCAN+rVV10", "program": "dft", "known_error": "On insulators without a U in our tests, it told rightly whether a magnet has a net moment or is an antiferromagnet in 124 of 135, missed measured ordered moments by 0.4 μB on average, and gave an order to 9 of 22 that really have none. Its competing phases and elements may have used any of our builds. Put on one zero, their energies agreed within 0.13 meV per atom in nine of ten, but about one magnetic run in fifty ended in another state."}, "notes": ["The moments are spins alone, and a site's is that within a sphere whose radius is about 0.4 of its atom's shortest bond.", "A label such as Cl3 counts that element's sites, in the structure's order.", "r²SCAN binds monovalent Cu in halides too weakly against divalent Cu and the metal, by 0.3 to 0.5 eV for each Cu atom in our tests against measurement. So it makes the real CuCl, CuBr and CuI unstable, and halides with less Cu too stable.", "Without a U, the gap in r²SCAN+rVV10 of a compound with moments on an open d shell can be several times too narrow."], "caution": "Some of these results are doubtful; see the notes after them.", "structure": {"cell": {"a": 3.796, "b": 7.261, "c": 8.149, "alpha": 102.48, "beta": 103.08, "gamma": 90.13}, "sites": [["Cu", "1a", 0, 0, 0], ["S", "2i", 0.3167, 0.2335, 0.235], ["Cl", "2i", 0.079, 0.4784, 0.2104], ["Cl", "2i", 0.2355, 0.1965, 0.4627], ["Cl", "2i", 0.3216, 0.1472, 0.8615]], "relaxed_in": "r²SCAN+rVV10", "starting_structure": "a calculated one, made by putting other elements into a structure from the Materials Project or the Crystallography Open Database and relaxing it with the learned potential PET-OMat"}, "values": {"magnetic_order": "antiferromagnetic", "kind_of_order_is_decided_in_this_method": true, "net_moment_μB_per_formula_unit": 0.0, "site_moments_μB": {"Cu": [0.45, -0.45], "S": [0.08, -0.08], "Cl3": [0.07, -0.07]}, "list_of_orders": [{"order": "the ground state's order (spins opposed in all of the Cu–Cu pairs at 3.79 Å, none at 7.27 Å and all at 8.17 Å)", "energy_meV_per_magnetic_atom": -9.6}, {"order": "spins opposed in none of the Cu–Cu pairs at 3.79 Å, all at 7.27 Å and all at 8.17 Å", "energy_meV_per_magnetic_atom": -9.4}, {"order": "spins opposed in all of the Cu–Cu pairs at 3.79 Å, all at 7.27 Å and all at 8.17 Å", "energy_meV_per_magnetic_atom": -7.4}, {"order": "spins opposed in none of the Cu–Cu pairs at 3.79 Å, none at 7.27 Å and all at 8.17 Å", "energy_meV_per_magnetic_atom": -6.6}, {"order": "parallel spins", "energy_meV_per_magnetic_atom": 0}]}, "ground_state": {"method": "r²SCAN+rVV10", "program": "dft", "energy_above_hull_meV_per_atom": 28}, "notes_on_the_results": {"notes": ["By their coarse meshes of k-points, the list's energies can be several meV off.", "Spins are opposed in all of the Cu–Cu pairs at 3.80 Å. The spins form alternating (1 0 −1) layers, 3.7 Å apart.", "This is the lowest state found from 13 collinear starts. The list's distances and energies, per Cu, are from rougher runs with fewer k-points, on the structure relaxed from parallel spins. With the two compared states relaxed and with the full k-points, this state lies 9.9 meV per Cu below parallel spins. The list leaves out further states, from −4.5 up.", "By our own fit to the orders' energies, the couplings compete. So a non-collinear order, which this search leaves out, may be lower."]}}